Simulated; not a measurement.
{"property": "capture of carriers at a defect's level", "host": "β-Ga₂O₃", "formula": "Ga2O3", "space_group": "C2/m", "defect": "In on a site of Ga next to S on a site of O", "symbol": "In_Ga–S_O", "level": "(+3/+2)", "lies_on": "site 1 of O's 3 kinds (3 Ga at a mean 1.91 Å in the crystal) and site 2 of Ga's 2 kinds (6 O at a mean 2.00 Å in the crystal)", "series": ["Capture at the levels of In_Ga–S_O in β-Ga₂O₃", "Capture at the (+3/+2) level of In_Ga in β-Ga₂O₃, alone and with a neighbouring defect", "Capture at the (+3/+2) level of S_O in β-Ga₂O₃, alone and with a neighbouring defect"], "method": "Every value is calculated by DFT, and not measured, in our plane-wave PAW DFT code. Each is under its method's name: the screened hybrid HSE06; DD-r²SCAN, which is r²SCAN with a share of 1/ε∞ = 0.265 of unscreened exact exchange; the middle-range hybrid HISS; or plain r²SCAN, whose gap is too narrow. The cell has 170 sites, on r²SCAN's lattice, with one mean-value k-point and smooth cutoffs centred on 510 eV (HSE06 and HISS) and 540 eV (DD-r²SCAN and r²SCAN). Each charge's start came from a search of many sites, shapes and spins in r²SCAN and HSE06, on an earlier build. HSE06 relaxed those starts. To find two states that a downhill path joins, one charge's structure is then given the other charge and relaxed. Each method relaxed both states at those spins, and followed each along the line through the minima, with closed shells kept unpolarised. Lower electronic states were searched for at both minima's structures, and not at the other points. The points take a looser SCF tolerance than the default, which moved a test's energy by under 0.2 meV. Where the carrier leaves its orbital on the defect, the difference of the two curves is extended as a straight line. Levels have Kumagai and Oba's correction (Phys. Rev. B 89, 195205), and count from that method's own band edges. The ions beyond the cell are added, as a second vibration that a point charge displaces, to the relaxation energies, Huang–Rhys factors, light, barriers and cross-sections. Cross-sections follow Alkauskas, Yan and Van de Walle (Phys. Rev. B 90, 075202), on each method's anharmonic curves. All take HSE06's electron–phonon coupling with the bands within 26 meV of the edge, uncorrected for the cell's charge, and a point charge's Sommerfeld factor at HSE06's harmonic mean mass. That analysis is by our own code. There is no spin–orbit coupling, dispersion term, vibrational entropy or narrowing of the gap by vibrations.", "lab_check": {"result": "This kind missed most of the marks that were set before it was compared with measurements. Only its levels passed. The figures are HSE06's, mostly for Si, Ge and GaN, and no gate oxide or silicon nitride was checked.", "levels": "Passed in HSE06 and DD-r²SCAN, and missed in the other two. 55 of 57 were found, and missed by 0.13 eV on average (10% of the gap), and by up to 0.67. DD-r²SCAN's missed by 0.13, HISS's by 0.18 and r²SCAN's by 0.28. Differences within a host missed by 0.14 eV, which is 90% of their mean size, though those over 0.2 eV had the right sign in 93% of pairs. The only three in oxides (Ga₂O₃ and ZnO) were all about 0.4 eV too shallow (34 to 71% of their depth). HSE06's gaps of GaN and AlN are 8% too narrow, and the other hybrids' 5 to 16% too wide. Oxides' gaps may be further off.", "relaxation_energies": "Missed. 20 were too large by 0.17 eV on average (53% of the measured mean), as an offset and not a factor, and the other hybrids' were larger still. In GaN about 0.07 eV of that comes from how the measured ones are defined. Changes within a host were good to 28%, and those over 0.1 eV had the right sign in 96% of pairs. Ten phonon energies were 37% too low, largely as they leave out the ions beyond the cell.", "light": "Missed. All 16 energies were too low, by 0.45 eV on average (17%; DD-r²SCAN's missed by 12% and HISS's by 11%) and by up to 1.3 in ZnO, though changes over 0.2 eV within a host all had the right sign. Ten widths in GaN were within 11% on average, but their order was unreliable.", "cross_sections": "Missed badly. 30 of 44 got a value. The 16 that release under three times their relaxation energy were off by a median factor of 10, and by up to 10⁵. The other 14 were off by a median factor of about 6,000, and by up to 10¹⁰ or more, nearly all too low, as were all 7 at attractive centres.", "barriers": "Missed. The cross-sections' own had a value for only 11, which missed by 0.02 eV on average, or as much as their size. Of the 16 classical barriers on the curves, 8 were under 0.1 eV, and the rest were 0.12 to 2.3 eV. So a high barrier or a small cross-section here doesn't show that the real capture is slow."}, "known_error": "A random sample, of 69 levels of 25 defects, was repeated in HSE06 in a cell about twice as large, at one k-point. In gaps over 2 eV the levels moved by 0.3% of the gap on average, the relaxation energies by 1.5% of their mean and the barriers by 5% of theirs. In narrower gaps those were 1.3%, 7% and 27%, the last mostly in a few cases. Cross-sections typically moved under twofold, but at worst by over 10⁵ (in Ge). By the later, fuller set of those repeats, about one in nine distances between the minima, and one in seven Huang–Rhys factors, moved by 10% or more. Searching 26 crossings in all coordinates changed their barriers by about 20% of their mean, and lowered 5 by over 0.1 eV. In a small cell, VASP's HSE06 repeated 172 sums of the two relaxation energies to 0.3% of their mean in the wider gaps, and to 0.5% in the narrower. In one more it ended in another electronic state, and was 55% higher. A barrier that rests on an extended curve is rough. Searching 61 defects again, with three times the random moves, found a lower state at 7 of their 183 stable charges (4%).", "definitions": "Q is the mass-weighted distance along the straight line from the higher charge's minimum (x = 0) to the lower's (x = 1). A charge's relaxation energy is its energy at the other's structure above its own minimum. Its phonon energy is from the cell's curvature along Q about that minimum, and its Huang–Rhys factor counts the phonons in its relaxation. A barrier on the curves is the least classical energy at which the two states meet, with the carrier at its band's edge. Tunnelling or a crossing off the line can make a real activation energy far lower, and a repulsive centre's field adds to it. Marcus's is (released − λ)²/4λ, for the mean relaxation energy λ, where the two are within twofold. A capture is inverted if it releases more than the final charge's relaxation energy. Light's energies are vertical ones, between the level and that band's edge. They're given where they lie in the gap and both charges keep the carrier on the defect, and don't show that it glows. A width is at half height, for a Gaussian. It takes one vibration along the line for all those in the cell, and so is narrower than they would give wherever soft and stiff ones both take part. A cross-section is for direct capture by many phonons alone, into one final structure, and is the coefficient over √(3kT/m), with the density-of-states mass. It leaves out capture through excited or hydrogen-like states, other vibrations, Auger capture and light, so a real one can be far larger. The carrier is taken to be in its band, though many oxides trap holes by themselves. A host's atom between the sites, with an empty site beside it, has sometimes just swung aside by about 1 Å, with its bonds whole. A small v is a vacancy.", "notes_with_values_in_HSE06_unless_they_name_another_method": ["In this host HSE06 traps a hole with no defect, about 0.24 eV from its band's edge. So a defect binds one only by as much as its level is deeper than that.", "Some of these results are doubtful; see the notes after them."], "band_gap_eV": {"HSE06": 4.21, "DD-r²SCAN": 5.54, "HISS": 5.39, "r²SCAN": 3.02}, "level_above_valence_band_eV": {"HSE06": 0.46, "DD-r²SCAN": 1.1, "HISS": 0.97, "r²SCAN": -0.26}, "distance_between_the_minima_u½Å": {"HSE06": 2.96, "DD-r²SCAN": 3.01, "HISS": 3.05, "r²SCAN": 2.64}, "longest_move_of_an_atom_Å": {"HSE06": 0.18, "DD-r²SCAN": 0.18, "HISS": 0.17, "r²SCAN": 0.16}, "part_of_each_relaxation_energy_from_ions_beyond_the_cell_eV": 0.3, "states": [{"charge": 3, "net_spin_μB": 1, "structure_in_HSE06": "One In lies on a 6-fold site of Ga, with 5 O at 2.04 to 2.15 Å and 1 S at 2.85 Å. One S lies 0.86 Å from a 3-fold site of O, with 1 O at 1.57 Å, 2 Ga at 2.38 to 2.54 Å and 1 In at 2.85 Å. Those two atoms are 2.85 Å apart. Of the host's other atoms, these have drawn apart: Ga–O from 1.94 to 2.89 Å.", "relaxation_is_a_rough_one_from_an_extended_curve_in": "r²SCAN", "relaxation_energy_eV": {"HSE06": 1.01, "DD-r²SCAN": 1.12, "HISS": 1.18, "r²SCAN": 0.81}, "phonon_energy_meV": {"HSE06": 27, "DD-r²SCAN": 28, "HISS": 28, "r²SCAN": 25}, "Huang_Rhys_factor": {"HSE06": 30.0, "DD-r²SCAN": 33.0, "HISS": 35.0, "r²SCAN": 24.0}}, {"charge": 2, "net_spin_μB": 0, "structure_in_HSE06": "One In lies on a 6-fold site of Ga, with 5 O at 2.06 to 2.17 Å and 1 S at 2.65 Å. One S lies 0.72 Å from a 3-fold site of O, with 1 O at 1.65 Å, 2 Ga at 2.26 to 2.38 Å and 1 In at 2.65 Å. Those two atoms are 2.65 Å apart. Of the host's other atoms, these have drawn apart: Ga–O from 1.94 to 2.92 Å.", "relaxation_energy_eV": {"HSE06": 1.19, "DD-r²SCAN": 1.27, "HISS": 1.31, "r²SCAN": 1.02}, "phonon_energy_meV": {"HSE06": 30, "DD-r²SCAN": 31, "HISS": 31, "r²SCAN": 30}, "Huang_Rhys_factor": {"HSE06": 33.0, "DD-r²SCAN": 35.0, "HISS": 36.0, "r²SCAN": 28.0}}], "electron_capture": {"reaction": "In_Ga–S_O(+3) + e⁻ → In_Ga–S_O(+2)", "centre": "attractive", "energy_released_eV": {"HSE06": 3.75, "DD-r²SCAN": 4.44, "HISS": 4.42, "r²SCAN": 3.28}, "barrier_rests_on_an_extended_curve_in": "r²SCAN", "Marcus's_barrier_eV": {"HSE06": 1.59, "DD-r²SCAN": 2.21, "HISS": 2.03, "r²SCAN": 1.52}, "emitted_light_eV": {"HSE06": 2.56, "DD-r²SCAN": 3.18, "HISS": 3.11, "r²SCAN": 2.26}, "its_width_at_0_K_eV": {"HSE06": 0.53, "DD-r²SCAN": 0.54, "HISS": 0.55, "r²SCAN": 0.51}, "doubts_on_the_cross_section": "In HSE06 the capture releases over three times its relaxation energy, where one vibration gives far too little, and other routes usually take over. The coupling along the line is very weak, as it is where symmetry forbids it, so other vibrations, or a band just past the edge, may carry the capture. An attractive centre often captures much faster through its hydrogen-like states.", "direct_multiphonon_cross_section_at_300_K_cm²": {"HSE06": "under 1e-24", "DD-r²SCAN": "under 1e-24", "HISS": "under 1e-24", "r²SCAN": "under 1e-24"}, "in_HSE06": {"coupling_eV_per_u½Å": 0.001, "coupling_taken_at": "In_Ga–S_O(+2)", "Sommerfeld_factor_at_300_K": 23.0}}, "hole_capture": {"reaction": "In_Ga–S_O(+2) + h⁺ → In_Ga–S_O(+3)", "centre": "repulsive", "energy_released_eV": {"HSE06": 0.46, "DD-r²SCAN": 1.1, "HISS": 0.97, "r²SCAN": -0.26}, "barrier_on_the_curves_eV": {"HSE06": 0.09, "DD-r²SCAN": 0.0, "HISS": 0.01}, "Marcus's_barrier_eV": {"HSE06": 0.09, "DD-r²SCAN": 0.0, "HISS": 0.02, "r²SCAN": 0.38}, "absorbed_light_that_frees_the_carrier_eV": {"HSE06": 1.65, "DD-r²SCAN": 2.37, "HISS": 2.28, "r²SCAN": 0.76}, "doubts_on_the_cross_section": "A point charge overstates the repulsion of so heavy or weakly screened a carrier.", "direct_multiphonon_cross_section_at_300_K_cm²": {"HSE06": "under 1e-24", "DD-r²SCAN": 1.4e-23, "HISS": 9.2e-24, "r²SCAN": "under 1e-24"}, "in_HSE06": {"coupling_eV_per_u½Å": 0.011, "coupling_taken_at": "In_Ga–S_O(+3)", "Sommerfeld_factor_at_300_K": 2.8e-09}}, "agreement_between_methods": {"the_level_lies": {"in the gap's lower half": "HSE06, DD-r²SCAN and HISS", "outside the gap": "r²SCAN"}, "the_lower_barrier_on_the_curves_is": {"the hole's": "HSE06, DD-r²SCAN, HISS and r²SCAN"}, "the_electron's_capture_is": {"inverted": "HSE06, DD-r²SCAN, HISS and r²SCAN"}, "the_hole's_capture_is": {"not inverted": "HSE06, DD-r²SCAN, HISS and r²SCAN"}, "range_of_λ_among_the_hybrids_as_percent_of_its_mean": 12}, "atoms_in_HSE06": {"orbital_that_takes_the_carrier": "By Löwdin's projections at x = 0.5 and one k-point, which can make like atoms differ, it has 50% on S1 (mostly p), 15% on O1 (mostly p), 7% on O8 (mostly p) and 6% on O7 (mostly p), and 2% on the half of the atoms that is furthest from the defect.", "bonds_and_near_distances_that_change_most_Å_from_+3_to_+2": ["In1–S1 2.853 → 2.647", "Ga2–S1 2.538 → 2.382", "Ga4–O1 2.360 → 2.212", "Ga1–S1 2.382 → 2.264", "O1–S1 1.566 → 1.652", "O5–Ga3 2.140 → 2.067"], "columns": "atom | place at x = 0, in Å from the defect's middle | move to x = 1, in Å | moments at x = 0 and 1, in μB | Bader charges likewise", "nearest_atoms": ["In1 | -0.51 1.00 0.88 | 0.07 -0.01 -0.05 | 0.02 0.00 | 1.96 1.96", "S1 | 0.51 -1.00 -0.88 | -0.06 0.07 0.11 | 0.53 0.00 | 0.53 0.01", "O1 | 1.88 -1.70 -1.20 | 0.00 0.07 -0.02 | 0.17 0.00 | -1.26 -1.25", "O2 | -2.46 0.89 0.30 | 0.03 -0.01 0.00 | 0.00 0.00 | -1.32 -1.32", "O3 | -0.05 2.53 -0.46 | 0.00 0.04 -0.02 | 0.01 0.00 | -1.31 -1.32", "O4 | -0.60 2.57 2.25 | 0.01 -0.01 -0.02 | 0.00 0.00 | -1.33 -1.34", "O5 | 1.53 0.87 1.45 | 0.04 0.06 0.05 | 0.02 0.00 | -1.32 -1.34", "O6 | -0.62 -0.71 2.18 | 0.02 0.00 -0.01 | 0.00 0.00 | -1.32 -1.33", "Ga1 | -0.76 -0.61 -2.85 | 0.03 -0.03 0.18 | 0.01 0.00 | 1.91 1.88", "Ga2 | -0.55 -2.32 1.02 | 0.04 -0.01 -0.10 | 0.02 0.00 | 1.99 1.98", "O7 | 2.31 0.92 -1.67 | 0.06 0.07 0.01 | 0.06 0.00 | -1.30 -1.33", "O8 | -0.12 -3.64 -0.35 | 0.00 -0.10 -0.01 | 0.07 0.00 | -1.30 -1.33", "Ga3 | 1.32 2.47 2.86 | 0.01 -0.01 0.01 | 0.00 0.00 | 2.05 2.05", "Ga4 | 2.75 -0.45 -3.00 | -0.05 -0.01 0.09 | 0.00 0.00 | 2.04 2.05"]}, "curves_in_HSE06": {"columns": "x | Q in u½Å | the cell's energy in eV above its own minimum, of In_Ga–S_O(+3) | of In_Ga–S_O(+2). Brackets mark a point that the curve leaves out, as one charge's electrons are changing their state there or before it, and a dash one that wasn't obtained.", "points": ["-1.87 | -5.52 | 2.595 | (6.383)", "-1.37 | -4.04 | 1.397 | 4.609", "-0.89 | -2.64 | 0.600 | 3.048", "-0.44 | -1.29 | 0.142 | 1.797", "0.00 | 0.00 | 0.000 | 0.895", "0.25 | 0.74 | 0.047 | 0.511", "0.50 | 1.48 | 0.184 | 0.230", "0.75 | 2.22 | 0.410 | 0.058", "1.00 | 2.96 | 0.712 | 0.000", "1.39 | 4.11 | (1.199) | 0.146", "1.78 | 5.27 | – | 0.609", "2.18 | 6.44 | – | 1.409", "2.59 | 7.65 | – | 2.609"]}, "host_crystal": {"primitive_cell_Å": ["0.0000 3.0398 0.0000", "-1.3888 0.0000 5.6410", "6.1283 -1.5199 0.0022"], "supercell_matrix": [[-2, -2, -1], [-4, 1, 0], [1, -1, -2]], "nearest_image_Å": 12.6, "means_over_directions_in_r²SCAN": {"optical_permittivity": 3.78, "static_permittivity": 11.0, "mean_longitudinal_optical_phonon_meV": 80}, "masses_of_one_band_and_valley_in_HSE06": {"electron": {"density_of_states": 0.27, "harmonic_mean": 0.27}, "hole": {"density_of_states": 3.7, "harmonic_mean": 3.6}}}, "notes_on_the_results": {"notes_with_values_in_HSE06_unless_they_name_another_method": ["In_Ga–S_O(+3) is never the lowest charge (a negative U), by at least 0.67 eV: +4 and +2 are equal at 1.13 eV from the valence band's edge.", "In the search for starts this pair at +3 and +2 lay above its separated parts at every Fermi level, so there it isn't bound, and would last only while they can't move.", "In r²SCAN the level lies outside the gap, so one of the two charges would give up its carrier to a band."]}, "run_times": ["HSE06 relaxation and search for lower electronic states in our DFT code, 3 runs (170 atoms): 23 to 27 s each on one H100.", "HSE06 in our DFT code: both charges' relaxations, the points of both curves, and the searches for lower electronic states (170 atoms): 186 s on one H100.", "HSE06 relaxation of the perfect supercell, and band edges in the primitive cell, in our DFT code (170 atoms): 19 s on one H200.", "HSE06 electron–phonon couplings with the band edges in our DFT code (170 atoms): 191 s on one H100.", "DD-r²SCAN in our DFT code: both charges' relaxations, the points of both curves, and the searches for lower electronic states (170 atoms): 281 s on one H100.", "DD-r²SCAN relaxation of the perfect supercell, and band edges in the primitive cell, in our DFT code (170 atoms): 17 s on one H200.", "HISS in our DFT code: both charges' relaxations, the points of both curves, and the searches for lower electronic states (170 atoms): 282 s on one H100.", "HISS relaxation of the perfect supercell, and band edges in the primitive cell, in our DFT code (170 atoms): 51 s on one H200.", "r²SCAN in our DFT code: both charges' relaxations, the points of both curves, and the searches for lower electronic states (170 atoms): 851 s on 32 vCPUs (Intel Xeon 6975P-C).", "r²SCAN relaxation of the perfect supercell, and band edges in the primitive cell, in our DFT code (170 atoms): 20 s on 32 vCPUs (AMD EPYC)."]}